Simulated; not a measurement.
{"formula": "C13H16N2O2S", "space_group": "P-1", "property": "electric field gradients and quadrupole couplings", "method": {"name": "r²SCAN+rVV10", "program": "dft", "known_error": "In our tests on 74 crystals, 83 quadrupole couplings of various elements lay typically 10% from the measured ones, and within 25% four times in five, though small ones can be far off."}, "notes": ["The gradients are for atoms at rest. Vzz is the tensor's principal value of largest size. A coupling is the size of eQVzz/h, for the isotope's tabulated quadrupole moment Q (Stone, IAEA, INDC(NDS)-0833, 2021). A site's number counts its element's sites in the structure's order.", "Our tests had no ²H, and no ¹⁴N in a molecule. Where water or a CH₃, NH₃ or NH₄ group turns, a measured coupling is an average, and can be far smaller.", "The remaining notes are on the crystal's structure and ground state.", "In a crystal of molecules, the gap in r²SCAN+rVV10 was typically 35 to 45% narrower than by G₀W₀ in our tests."], "caution": "Some of these results are doubtful; see the notes after them.", "structure": {"cell": {"a": 7.401, "b": 9.565, "c": 10.323, "alpha": 64.96, "beta": 77.52, "gamma": 69.23}, "sites": [["C", "2i", 0.0631, 0.1573, 0.3618], ["C", "2i", 0.0726, 0.3266, 0.2784], ["C", "2i", 0.1832, 0.3659, 0.1373], ["C", "2i", 0.1904, 0.5249, 0.0591], ["C", "2i", 0.1908, -0.0005, 0.8702], ["C", "2i", 0.2218, 0.2364, 0.6485], ["C", "2i", 0.2791, 0.2501, 0.0771], ["C", "2i", 0.2916, 0.5643, 0.9267], ["C", "2i", 0.3001, 0.0542, 0.7236], ["C", "2i", 0.3326, 0.3073, 0.5103], ["C", "2i", 0.3736, 0.5751, 0.3423], ["C", "2i", 0.3831, 0.2879, 0.9444], ["C", "2i", 0.3916, 0.4464, 0.8683], ["H", "2i", 0.0139, 0.113, 0.2979], ["H", "2i", 0.0351, 0.8457, 0.5426], ["H", "2i", 0.0378, 0.0232, 0.8599], ["H", "2i", 0.0708, 0.2701, 0.6248], ["H", "2i", 0.1154, 0.6159, 0.1045], ["H", "2i", 0.2078, 0.0759, 0.3929], ["H", "2i", 0.1961, 0.0657, 0.9328], ["H", "2i", 0.2002, 0.5279, 0.5285], ["H", "2i", 0.2155, 0.297, 0.7192], ["H", "2i", 0.2515, 0.8715, 0.9338], ["H", "2i", 0.2734, 0.1268, 0.1342], ["H", "2i", 0.2893, -0.0063, 0.6576], ["H", "2i", 0.2992, 0.6868, 0.8664], ["H", "2i", 0.4548, 0.0219, 0.7347], ["H", "2i", 0.4588, 0.1965, 0.9003], ["H", "2i", 0.4776, 0.6244, 0.6927], ["O", "2i", 0.0097, 0.5676, 0.6725], ["O", "2i", 0.4402, 0.2279, 0.4409], ["N", "2i", 0.2994, 0.4722, 0.4658], ["N", "2i", 0.4925, 0.502, 0.736], ["S", "2i", 0.2926, 0.7729, 0.3084]], "relaxed_in": "r²SCAN+rVV10", "starting_structure": "a measured one from the Crystallography Open Database"}, "values": {"sites": {"C1": {"Vzz_1e21_V_per_m2": -0.78, "asymmetry": 0.67}, "C2": {"Vzz_1e21_V_per_m2": 5.2, "asymmetry": 0.22}, "C3": {"Vzz_1e21_V_per_m2": 2.05, "asymmetry": 0.37}, "C4": {"Vzz_1e21_V_per_m2": 3.45, "asymmetry": 0.05}, "C5": {"Vzz_1e21_V_per_m2": 0.47, "asymmetry": 0.47}, "C6": {"Vzz_1e21_V_per_m2": 0.92, "asymmetry": 0.23}, "C7": {"Vzz_1e21_V_per_m2": 3.39, "asymmetry": 0.08}, "C8": {"Vzz_1e21_V_per_m2": 2.22, "asymmetry": 0.43}, "C9": {"Vzz_1e21_V_per_m2": 0.8, "asymmetry": 0.8}, "C10": {"Vzz_1e21_V_per_m2": 3.97, "asymmetry": 0.79}, "C11": {"Vzz_1e21_V_per_m2": 2.15, "asymmetry": 0.97}, "C12": {"Vzz_1e21_V_per_m2": 2.52, "asymmetry": 0.43}, "C13": {"Vzz_1e21_V_per_m2": -3.23, "asymmetry": 0.27}, "H1": {"Vzz_1e21_V_per_m2": 2.79, "asymmetry": 0.03, "isotope": "2H", "quadrupole_coupling_size_MHz": 0.193, "highest_NQR_line_MHz": 0.146}, "H2": {"Vzz_1e21_V_per_m2": 2.73, "asymmetry": 0.03, "isotope": "2H", "quadrupole_coupling_size_MHz": 0.189, "highest_NQR_line_MHz": 0.143}, "H3": {"Vzz_1e21_V_per_m2": 2.78, "asymmetry": 0.02, "isotope": "2H", "quadrupole_coupling_size_MHz": 0.192, "highest_NQR_line_MHz": 0.145}, "H4": {"Vzz_1e21_V_per_m2": 2.61, "asymmetry": 0.04, "isotope": "2H", "quadrupole_coupling_size_MHz": 0.18, "highest_NQR_line_MHz": 0.137}, "H5": {"Vzz_1e21_V_per_m2": 2.83, "asymmetry": 0.03, "isotope": "2H", "quadrupole_coupling_size_MHz": 0.196, "highest_NQR_line_MHz": 0.149}, "H6": {"Vzz_1e21_V_per_m2": 2.71, "asymmetry": 0.02, "isotope": "2H", "quadrupole_coupling_size_MHz": 0.187, "highest_NQR_line_MHz": 0.142}, "H7": {"Vzz_1e21_V_per_m2": 2.8, "asymmetry": 0.03, "isotope": "2H", "quadrupole_coupling_size_MHz": 0.193, "highest_NQR_line_MHz": 0.146}, "H8": {"Vzz_1e21_V_per_m2": 2.88, "asymmetry": 0.2, "isotope": "2H", "quadrupole_coupling_size_MHz": 0.199, "highest_NQR_line_MHz": 0.159}, "H9": {"Vzz_1e21_V_per_m2": 2.7, "asymmetry": 0.08, "isotope": "2H", "quadrupole_coupling_size_MHz": 0.186, "highest_NQR_line_MHz": 0.144}, "H10": {"Vzz_1e21_V_per_m2": 2.85, "asymmetry": 0.02, "isotope": "2H", "quadrupole_coupling_size_MHz": 0.197, "highest_NQR_line_MHz": 0.148}, "H11": {"Vzz_1e21_V_per_m2": 2.84, "asymmetry": 0.06, "isotope": "2H", "quadrupole_coupling_size_MHz": 0.196, "highest_NQR_line_MHz": 0.15}, "H12": {"Vzz_1e21_V_per_m2": 2.75, "asymmetry": 0.03, "isotope": "2H", "quadrupole_coupling_size_MHz": 0.19, "highest_NQR_line_MHz": 0.144}, "H13": {"Vzz_1e21_V_per_m2": 2.84, "asymmetry": 0.09, "isotope": "2H", "quadrupole_coupling_size_MHz": 0.196, "highest_NQR_line_MHz": 0.152}, "H14": {"Vzz_1e21_V_per_m2": 2.77, "asymmetry": 0.03, "isotope": "2H", "quadrupole_coupling_size_MHz": 0.191, "highest_NQR_line_MHz": 0.145}, "H15": {"Vzz_1e21_V_per_m2": 2.84, "asymmetry": 0.07, "isotope": "2H", "quadrupole_coupling_size_MHz": 0.197, "highest_NQR_line_MHz": 0.151}, "H16": {"Vzz_1e21_V_per_m2": 2.55, "asymmetry": 0.26, "isotope": "2H", "quadrupole_coupling_size_MHz": 0.176, "highest_NQR_line_MHz": 0.144}, "O1": {"Vzz_1e21_V_per_m2": -17.3, "asymmetry": 0.14, "isotope": "17O", "quadrupole_coupling_size_MHz": 10.7, "highest_NQR_line_MHz": 3.2}, "O2": {"Vzz_1e21_V_per_m2": -14.8, "asymmetry": 0.13, "isotope": "17O", "quadrupole_coupling_size_MHz": 9.15, "highest_NQR_line_MHz": 2.74}, "N1": {"Vzz_1e21_V_per_m2": -6.42, "asymmetry": 0.54, "Vzz_axis": "at 89° to the line to its nearest atom, an H", "isotope": "14N", "quadrupole_coupling_size_MHz": 3.17, "highest_NQR_line_MHz": 2.81}, "N2": {"Vzz_1e21_V_per_m2": -5.66, "asymmetry": 0.77, "Vzz_axis": "at 86° to the line to its nearest atom, an H", "isotope": "14N", "quadrupole_coupling_size_MHz": 2.8, "highest_NQR_line_MHz": 2.64}, "S": {"Vzz_1e21_V_per_m2": 19.8, "asymmetry": 1.0, "isotope": "33S", "quadrupole_coupling_size_MHz": 33.2, "highest_NQR_line_MHz": 19.2}}}, "ground_state": {"method": "r²SCAN+rVV10", "program": "dft", "energy_above_hull_meV_per_atom": 148, "magnetic_order": "none"}, "notes_on_the_results": {"notes": ["By Löwdin's projections, N1's p orbital along the axis of Vzz holds 1.56 electrons, and the two across it 1.25 each on average; N2's p orbital along the axis of Vzz holds 1.54 electrons, and the two across it 1.25 each on average. These counts move charge from anions to cations, so they compare only between sites with like neighbours, and to about 0.03 electron. In our tests such counts followed large changes of a gradient, but not always those of about 10%.", "Where the asymmetry is near 1, Vzz's sign and axis say little."]}, "run_times": {"this_property": ["r²SCAN+rVV10 single point with electric field gradients (68 atoms, 72 k-points): 28 s on 16 vCPUs (AMD EPYC).", "r²SCAN+rVV10 single point (68 atoms, 72 k-points): 58 s on 16 vCPUs (Intel Xeon).", "Together these used 23 vCPU-minutes."]}}